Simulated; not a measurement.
{"formula": "Y2ScIn3Se6", "space_group": "C2/m", "property": "large polarons", "method": {"name": "r²SCAN+rVV10, by Fröhlich's model and Feynman's solution of it, from the band masses, the Born charges and the vibrations at Γ, with the response to a field in r²SCAN", "program": "dft", "known_error": "In our tests on six simple semiconductors and halides, the electrons' coupling lay within 20% of the value that follows from measurements in five (listed by Devreese, arXiv:cond-mat/0004497) and was half of it in CuCl (whose measured phonon we took from memory), and holes, edges of d or f bands and compounds of Pb, Bi or Po weren't tested."}, "notes": ["Spin–orbit coupling is left out. Where an edge is made of the levels of In or Se, other than s levels, it can change that carrier's mass severalfold, and the other values change with the mass.", "Masses are in electron masses, at the polar phonons' energy from each band edge, and α is the Fröhlich coupling. The model leaves out short-range forces, which can trap a carrier whatever its α.", "Here k is in the reciprocal vectors of the cell that is given."], "caution": "Some of these results are doubtful; see the notes after them.", "structure": {"cell": {"a": 7, "b": 12.108, "c": 7.991, "beta": 106.92}, "sites": [["Y", "4g", 0, 0.3336, 0], ["Sc", "2a", 0, 0, 0], ["In", "2d", 0, 0.5, 0.5], ["In", "4h", 0, 0.1699, 0.5], ["Se", "4i", 0.251, 0, 0.7898], ["Se", "8j", 0.2286, 0.1601, 0.2053]], "relaxed_in": "r²SCAN+rVV10", "starting_structure": "a calculated one from the Alexandria database"}, "values": {"electron_frohlich_coupling": null, "electron_polaron_binding_meV": null, "electron_polaron_mass_m_e": null, "hole_frohlich_coupling": 1.02, "hole_polaron_binding_meV": 21, "hole_polaron_mass_m_e": 0.26, "mean_longitudinal_polar_phonon_meV": 20}, "ground_state": {"method": "r²SCAN+rVV10", "program": "dft", "energy_above_hull_meV_per_atom": 39, "magnetic_order": "none"}, "notes_on_the_results": {"notes": ["ε∞ is 9.28 and ε₀ is 33.7, and 1/ε∞ − 1/ε₀, as a mean over directions, is 0.0776. The longitudinal polar modes that screen most lie between 9 and 31 meV. One mean stands for them only roughly.", "Electrons, at the zone-boundary point k = (0, 1, 0.5): the conductivity mass is 0.77, and α uses ⟨√m⟩² = 0.97. Summed over the polar modes, α is 2.06, and with a mean phonon of 20 meV the length √(ħ/2mω) is 14.1 Å. The polaron is bound by 41.8 meV, and its mass is 1.3. With the band's anisotropy, the coupling is taken to add to the polaron's mass as α = 2.57 would in a round band. By direction and band, the masses run from about 0.40 to 4.7 or more, so one mass stands for them only roughly. None of these numbers for the electrons counts as a value, since in r²SCAN+rVV10 another valley at a point near k = (0.51, 0.48, −0.43), or a flat stretch of the band, lies within 0.05 eV of their edge, and the model leaves that out.", "Holes, at the zone-boundary point k = (0, 0, 0.5): the conductivity mass is 0.21, and α uses ⟨√m⟩² = 0.24. Summed over the polar modes, α is 1.02, and with a mean phonon of 20 meV the length √(ħ/2mω) is 28.5 Å. The polaron is bound by 20.6 meV, and its mass is 0.26. With the band's anisotropy, the coupling is taken to add to the polaron's mass as α = 1.15 would in a round band. By direction and band, the masses run from about 0.12 to 0.37 or more, so one mass stands for them only roughly.", "With so narrow a calculated gap, ε∞ and a light band's mass can be far off, and the polarons' values with them.", "The remaining notes are on the crystal's structure and ground state.", "At its size, the gap in r²SCAN+rVV10 is typically 20 to 40% too narrow, by our tests, and can be under half the real one."]}, "run_times": {"this_property": ["r²SCAN+rVV10 finite-difference Γ-point phonons with their ground state (12 atoms, 84 k-points): 3.0 min on 16 vCPUs (Intel Xeon).", "r²SCAN DFPT permittivity and Born charges with their ground state (12 atoms, 84 k-points, 288-point k-mesh for the density and further k-points of its own for the field's response): 3.8 min on 16 vCPUs (Intel Xeon).", "r²SCAN+rVV10 single point with band energies, 5 runs (12 atoms, 84 k-points): from 9 s (bands at 47 k-points) to 18 s (bands at 105 k-points) on 16 vCPUs (AMD EPYC), summing to 66 s.", "Together these used 2.1 vCPU-hours."]}}